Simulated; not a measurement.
{"formula": "SmIrGe2", "space_group": "Immm", "property": "plasma frequency and Fermi velocity", "method": {"name": "r²SCAN", "program": "Our DFT code and BoltzTraP2 26.3.1", "known_error": "In our tests on 28 metals, its plasma frequencies missed the measured ones by 13% in the median and were mostly too high, most of all in the magnets Fe and FeSn, at 1.7 and 2.6 times the measured."}, "notes": ["BoltzTraP2 interpolated the bands from 793 irreducible k-points. The sums over the Fermi surface are at 300 K, without spin–orbit coupling. The plasma frequency is Drude's, unscreened. All electrons are taken to have one mean free path λ, which isn't calculated. Correlations that make electrons heavier are left out.", "The remaining notes are on the crystal's structure and ground state.", "Sm is calculated as trivalent, with its 4f electrons held in the core, so their moment and levels are left out. Its PAW file is pslibrary's, regenerated with an added f projector that was set by agreement with VASP.", "The ground state's values with spin–orbit coupling are our DFT code's without it, plus the changes that VASP finds in r²SCAN, since our DFT code can't add it with our PAW files that hold 4f electrons in the core."], "caution": "The crystal's structure or ground state is in some doubt; see the notes after the results.", "structure": {"cell": {"a": 4.328, "b": 8.9, "c": 16.144}, "sites": [["Sm", "4g", 0, 0.2404, 0], ["Sm", "4i", 0, 0, 0.2065], ["Ir", "8l", 0, 0.2476, 0.3542], ["Ge", "4i", 0, 0, 0.4221], ["Ge", "4j", 0.5, 0, 0.077], ["Ge", "8l", 0, 0.3449, 0.1999]], "relaxed_in": "r²SCAN", "starting_structure": "a calculated one from the Materials Project"}, "values": {"plasma_frequency_eV": 3.13, "rms_fermi_velocity_1e5_m_per_s": 4.85, "resistivity_times_mean_free_path_1e-16_ohm_m2": 26.1, "lowest_plasma_frequency_eV": 2.16, "highest_plasma_frequency_eV": 4.43, "resistivity_times_mean_free_path_along_best_axis_1e-16_ohm_m2": 13.4, "resistivity_times_mean_free_path_along_worst_axis_1e-16_ohm_m2": 51.9}, "ground_state": {"method": "r²SCAN", "program": "our DFT code", "energy_above_hull_meV_per_atom": 0, "magnetic_order_without_4f_moments": "none"}, "notes_on_the_results": {"notes": ["The plasma frequency is 4.43 eV along a, 2.25 along c and 2.16 along b, with a root mean square of 3.13. On their own k-mesh, these sums have 0.31 states per eV and atom at the Fermi level.", "The resistivity times λ is 13.4 × 10⁻¹⁶ Ω m² along a, 47.8 along c and 51.9 along b, with a harmonic mean of 26.1.", "The remaining notes are on the crystal's structure and ground state.", "Learned potentials relaxed some other structures of this formula and put them higher, and DFT didn't calculate them, so one may still be lower."]}, "run_times": {"this_property": ["Our DFT code, r²SCAN single point with band energies, 7 runs (16 atoms, 135 k-points): from 14 s (bands at 60 k-points) to 59 s (bands at 793 k-points) on 16 vCPUs (AMD EPYC), summing to 4.5 min.", "BoltzTraP2, band interpolation and Boltzmann transport, 4 runs (16 atoms, 7 bands): from 4 s (60 irreducible k-points) to 6 s (793 irreducible k-points) on 4 vCPUs (AMD EPYC), summing to 20 s.", "Together these used 73 vCPU-minutes."]}}